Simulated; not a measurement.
{"formula": "Cu2Nb8O21", "space_group": "C2/m", "property": "vacancy", "of": {"defect": "Nb vacancy", "charge": 0}, "method": {"name": "r²SCAN supercell, relaxed in a fixed cell", "program": "dft", "known_error": "In 25 pure metals the vacancy's energy was 0.3 eV from the measured one on average and up to 1.1 eV off, and five vacancies other than O's in compounds with a gap were 0.2 to 1.1 eV too low; no alloy or metallic compound was checked, and of magnetic compounds only two oxides, whose O vacancies were 0.3 and 0.9 eV too high."}, "notes": ["Only the neutral defect was calculated, though in a crystal with a gap a charged one may cost less.", "An element's sites are numbered in the order in which the structure lists them.", "The remaining notes are on the crystal's structure and ground state.", "r²SCAN binds monovalent Cu in oxides too weakly against divalent Cu and the metal, by about 0.1 eV for each Cu atom in our test against measurement. So it makes Cu₂O unstable against CuO and Cu, though the real one is stable.", "r²SCAN puts Cu's and Ag's filled d levels too high, so such a compound's gap is typically 0.8 to 1.5 eV too narrow, and can close."], "values": {"formation_energy_with_its_atom_put_in_its_element_eV": null, "element_as": null, "change_of_net_moment_muB": null}, "structure": {"cell": {"a": 10.575, "b": 6.433, "c": 10.192, "beta": 100.25}, "sites": [["Cu", "4g", 0, 0.2497, 0], ["Nb", "4i", 0.0015, 0, 0.6857], ["Nb", "4i", 0.2445, 0, 0.9353], ["Nb", "4i", 0.3008, 0, 0.2725], ["Nb", "4i", 0.3797, 0, 0.666], ["O", "2c", 0, 0, 0.5], ["O", "4i", 0.0508, 0, 0.8899], ["O", "4i", 0.2028, 0, 0.7248], ["O", "4i", 0.3368, 0, 0.4898], ["O", "4i", 0.4119, 0, 0.8909], ["O", "8j", 0.046, 0.3144, 0.688], ["O", "8j", 0.1579, 0.1838, 0.3129], ["O", "8j", 0.2297, 0.3197, 0.8927]], "relaxed_in": "r²SCAN", "starting_structure": "a measured one from the Crystallography Open Database"}, "ground_state": {"method": "r²SCAN", "program": "dft", "energy_above_hull_meV_per_atom": 12, "magnetic_order": "none"}, "notes_on_the_results": {"notes": ["Its energy isn't settled. The electrons or holes that it frees crowd the bands of so small a supercell, which can make its energy far too high. In a supercell of 93 atoms that repeats every 10.2 Å, the calculation gave 6.09 eV for the vacancy on Nb2, against bcc Nb (space group Im-3m). That is after 4.10 eV was taken off, by an estimate, for electrons or holes that crowd the bands. A lone vacancy's energy in this crystal may be very different, so nothing here counts as a value. A learned potential (PET-OMat) gave DFT its first guess. Six further starting structures for DFT, on one of the sites, had a new bond or two between the vacancy's anions. Those gave no clearly lower form."]}, "run_times": {"this_property": ["The learned potential PET-OMat, relaxations of a supercell with a vacancy (92 atoms, 4 defect positions): 91 s on 16 vCPUs (Intel Xeon).", "r²SCAN relaxation in a fixed cell, 19 runs (6 k-points): from 53 s (93 atoms, 6 steps) to 5.1 min (92 atoms, spin-polarised, 22 steps) on 16 vCPUs, summing to 40 min.", "r²SCAN single point, 16 runs (92 atoms): from 45 s (6 k-points) to 98 s (16 k-points, spin-polarised) on 16 vCPUs (AMD EPYC), summing to 18 min.", "r²SCAN single point, 2 runs (31 atoms): 12 s (18 k-points) and 21 s (48 k-points) on 4 vCPUs (AMD EPYC).", "Together these used 16 vCPU-hours.", "Its runs, timed or not, include those on the perfect crystal, but not any shared ones behind its element's energy."]}}